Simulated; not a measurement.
{"formula": "PdSi", "space_group": "Pnma", "property": "dilute substitutional solute", "of": {"solute": "Co"}, "method": {"name": "r²SCAN supercell, relaxed in a fixed cell and corrected for its strain", "program": "dft", "known_error": "In pure non-magnetic metals, plain r²SCAN missed 22 measured heats of solution by 0.13 eV on average and up to 0.5, 32 changes of volume by 0.6 Å³ and up to 3.8, with transition metals' the worst, and 18 bindings with a vacancy by 0.07 eV and up to 0.2, and all three heats at saturation were 0.3 to 0.7 eV too high; no compound was checked."}, "notes": ["One atom of Co took the place of one of Pd or Si in a supercell of 64 atoms that repeats every 10.8 Å, and the atoms were relaxed in the fixed cell. Each of two unlike sites was calculated."], "caution": "Some of these results are doubtful; see the notes after them.", "values": {"replaces": "Pd", "heat_of_solution_from_its_element_eV": -0.69, "chemical_potential_of_the_replaced_atom_for_that_heat_from_its_element_eV": -1.02, "heat_of_solution_at_saturation_eV": 0.52, "change_of_volume_Å3_per_solute_atom": -6.7}, "structure": {"cell": {"a": 5.582, "b": 3.451, "c": 6.132}, "sites": [["Pd", "4c", 0.0029, 0.25, 0.1912], ["Si", "4c", 0.1761, 0.25, 0.5723]], "relaxed_in": "r²SCAN", "starting_structure": "a measured one from the Crystallography Open Database"}, "ground_state": {"method": "r²SCAN", "program": "dft", "energy_above_hull_meV_per_atom": 2, "magnetic_order": "none"}, "notes_on_the_results": {"notes": ["Its heat of solution on Pd is −0.69 eV, counted from ferromagnetic fcc Co (space group Fm-3m, lower in r²SCAN than its usual form), so dissolving it gives off heat. That is for the growth of the host that favours the solute most, with a chemical potential, counted from the element at 0 K, of −1.02 eV for Pd, in equilibrium with elemental Si and solid Pd₂Si from the Materials Project. The heat would be 0.88 eV on Si, in the growth that favours each. At saturation the heat on Pd is 0.52 eV, with chemical potentials, counted from the elements at 0 K, of −1.20 eV for Co and −1.02 eV for Pd, in equilibrium with elemental Si, solid Pd₂Si from the Materials Project and solid CoSi₂ from the Materials Project. The higher the heat at saturation, the less dissolves. r²SCAN puts the magnetic metal Co too low in energy beside many of its compounds, so a heat that is counted from it may be some tenths of an eV too high, above all where the solute loses its moment.", "With the Co on Pd, relaxing moves the nearest atoms: 6 Si by 0.13 Å inwards on average; 4 Pd by 0.01 Å inwards on average. The Co ends 0.03 Å off the site, and as nearest neighbours has 6 Si at 2.32 to 2.47 Å and 4 Pd at 2.86 to 2.91 Å. By the cell's stress and the host's bulk modulus, each atom of Co would shrink the crystal by 6.7 Å³, or 45% of a mean atom's volume. For the fixed cell's strain, 0.02 eV has been taken off its energy there. The Co has next to no moment.", "On Si the Co would change the volume by −1.5 Å³, has a moment of 1.95 μB, and has 2 Si at 2.50 Å and 6 Pd at 2.57 to 2.73 Å.", "No site between the atoms was calculated. Each cell was relaxed again after the Co had been pushed 0.3 Å off its place, so that no symmetry could hold it. That lowered the cell's energy by 0.03 eV for the lone Co on Si, and the results above are for that form. A lower form may still have been missed. Zero-point motion and the entropy of vibrations are left out."]}, "run_times": {"this_property": ["Choice of a supercell: 3 s on 16 vCPUs (AMD EPYC).", "r²SCAN single point (8 atoms, 1,536 k-points): 10 s on 16 vCPUs (AMD EPYC).", "r²SCAN single point, 8 runs: from 9 s (8 atoms, 1,536 k-points) to 14 min (64 atoms, 192 k-points, spin-polarised) on 16 vCPUs (AMD EPYC), summing to 32 min.", "r²SCAN relaxation in a fixed cell, 10 runs (64 atoms, 16 k-points): from 30 s (4 steps) to 3.9 min (spin-polarised, 5 steps) on 16 vCPUs (AMD EPYC), summing to 14 min.", "Together these used 13 vCPU-hours.", "Its runs, timed or not, include those on the perfect crystal, but not any shared ones behind its elements' energies and its competing phases."]}}